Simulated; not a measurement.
{"material": "amorphous SiO₂/largely crystalline HfO₂ with an oxide layer of 75% Sr and 25% La", "family": "dipole layers between amorphous silica and largely crystalline hafnia", "design": {"dopant": "La", "codopant": "Sr", "share": 75}, "added_cations_1e14_per_cm2": {"La": 1.81, "Sr": 5.44}, "method": "Learned potentials made this structure. NEP89 quenched the two films, and PET-MAD relaxed them, and then, with every mass set to 25 u, melted the middle of the stack at 5000 K, held it at 3200 K for 4.5 ps, cooled it to 1400 K in 9 ps and then to 100 K, and relaxed it. r²SCAN at 500 eV (PAW, Γ point, dipole correction) then relaxed it for up to 12 steps, towards 0.12 eV/Å. Atoms tagged 0 stayed where the potentials put them, and those tagged 2 moved as one body. The undoped stacks' and crystalline oxides' values were calculated beforehand in the DFT code, with the same PAW files. A threshold shift is the vacuum step of a blank, which is the same stack with a layer of HfO₂, less this stack's.", "check_against_measurements": "This method missed its check: for six elements, differences between mean shifts were 0.32 V off, where 0.25 was allowed and predicting no change gives 0.44. That supports a large change's direction, and not its size. The other quantities are unchecked. Measured with Sr alone, in other stacks: the most negative of five caps of unknown dose (Kirsch et al., Applied Physics Letters, 2008), whose shifts were 0.25 to 0.6 V in size (Sivasubramani et al., VLSI Symposium 2007).", "limits": "There is no silicon channel, gate metal or fixed charge, and the layer was put at the interface by hand. The potentials have no explicit long-range electrostatics. PET-MAD's energies favour large dipoles more than r²SCAN's do, so it probably exaggerates differences between layers. The slab's free faces can set its gap. The melt's height is fixed by an assumed volume for each oxide, which the added thickness mostly repeats.", "note": "This is one small glass. Its step scatters from glass to glass by 0.6 to 1.2 V, depending on the layer, so only the mean of many is a prediction. A state's shares are as the DFT code divides it among the atoms, and another division would give other shares.", "zero_of_the_shifts": "The blank only adds HfO₂ to HfO₂, which should shift nothing, yet its vacuum step lies 0.26 ± 0.05 V from that of the stack with no layer, for an unknown cause. So the zero of these shifts is unsure by about that much, and those from the blank were mostly more negative than the measured ones.", "threshold_shift_of_all_cells_V": {"mean": -1.017, "standard_error": 0.077, "cells": 128, "mean_from_the_stack_with_no_layer": -0.752}, "r2SCAN": {"vacuum_step_hafnia_less_silica_eV": -1.724, "slab_gap_eV": 3.359, "highest_filled_state_shares": {"O": 0.94, "Si": 0.04, "Hf": 0.01, "Sr": 0.01, "La": 0.01}, "lowest_empty_state_shares": {"O": 0.38, "Si": 0.0, "Hf": 0.62, "Sr": 0.0, "La": 0.0}, "threshold_shift_V": 0.633, "largest_force_left_eV_per_angstrom": 0.101, "dopants": {"La": {"effective_coordination_number": 4.84, "oxygen_bond_angstrom": 2.435, "share_of_its_oxygens_on_Si": 0.82, "share_of_its_oxygens_on_Hf": 0.27}, "Sr": {"effective_coordination_number": 5.01, "oxygen_bond_angstrom": 2.529, "share_of_its_oxygens_on_Si": 0.75, "share_of_its_oxygens_on_Hf": 0.38}}, "Si_O_Si_bridges": 38, "oxygens_on_one_Si": 19, "O_O_bonds": 0}, "structure_from_the_learned_potentials": {"cell_angstrom": [10.5, 10.5, 29.0], "elements": "O O O Si O O Si Si O O O O O O Si O O Si Si O O O Si O O Si Si Si Si O O O Si Si O O O O O O O O O Si O Si O O O O O O Si Si Si O Si O Si O Si O O Si O Si Si O O O O O O O Hf Hf O O O Hf O O O Hf O Hf Hf O O O O Hf O Hf O O Hf O Hf O Hf O O Hf O Hf O O O O O O Hf O O O O Hf Hf Hf O O O O O Hf O Hf O O O Hf Hf Hf O O Hf O Hf O O O O O O Sr O Sr Sr O La O Sr O Sr O O O Sr O La", "tags": "01010100010011000111100111110000001010000111001100110011100000001111001121211112211112222111111121111222212212222111221122211112121121122122112111111111111111111", "positions_angstrom": [[1.491, 1.993, 8.643], [3.097, 3.451, 10.453], [9.067, 2.102, 5.138], [6.038, 9.505, 10.62], [9.126, 8.83, 7.295], [1.608, 4.024, 15.829], [10.117, 4.784, 8.019], [3.852, 3.66, 6.306], [1.049, 8.034, 7.362], [4.864, 8.596, 9.984], [8.272, 7.332, 5.295], [5.706, 0.946, 7.864], [7.114, 2.023, 9.769], [0.205, 10.172, 8.928], [5.2, 6.271, 6.921], [8.322, 10.027, 5.1], [3.523, 3.583, 7.866], [0.833, 0.894, 9.836], [3.157, 3.452, 15.799], [1.17, 3.265, 12.616], [9.694, 0.044, 16.434], [2.605, 4.09, 5.394], [10.39, 8.672, 8.298], [1.942, 0.33, 10.829], [8.716, 6.174, 11.319], [10.258, 2.607, 12.173], [8.475, 0.703, 13.527], [8.584, 5.316, 12.731], [1.323, 4.971, 5.769], [8.034, 4.657, 5.491], [4.728, 7.453, 5.915], [4.507, 6.543, 8.368], [7.152, 0.854, 8.616], [3.943, 8.838, 6.211], [2.562, 7.383, 9.842], [4.949, 4.838, 6.217], [10.245, 4.978, 9.592], [9.481, 3.463, 7.315], [6.614, 1.457, 5.419], [8.233, 0.871, 7.396], [0.058, 4.29, 5.029], [7.144, 9.946, 9.462], [7.547, 1.154, 12.253], [3.778, 7.876, 9.021], [1.112, 4.947, 7.397], [1.286, 8.006, 5.749], [10.321, 1.913, 10.641], [5.59, 2.939, 11.927], [4.82, 10.1, 5.784], [6.773, 6.34, 7.182], [9.064, 3.748, 12.337], [10.084, 7.687, 9.559], [9.26, 3.594, 5.698], [5.319, 1.043, 6.274], [2.614, 3.049, 9.045], [3.53, 7.773, 15.864], [6.431, 1.741, 11.265], [9.29, 6.03, 7.38], [9.034, 8.709, 5.67], [0.013, 8.662, 5.021], [8.076, 6.075, 6.298], [2.578, 8.879, 5.361], [1.52, 6.485, 5.272], [8.101, 0.973, 5.774], [6.523, 8.683, 11.883], [2.634, 8.798, 14.946], [10.128, 6.364, 10.527], [0.79, 6.414, 11.624], [3.565, 8.89, 7.79], [4.25, 2.17, 5.878], [5.365, 0.474, 11.058], [9.943, 1.33, 13.15], [6.891, 5.377, 23.272], [5.263, 3.486, 19.998], [4.179, 5.614, 23.372], [3.931, 8.622, 19.634], [0.162, 10.301, 19.627], [2.788, 5.686, 17.94], [8.217, 1.953, 18.252], [4.296, 1.712, 23.412], [8.203, 0.263, 23.414], [1.399, 7.953, 14.307], [7.994, 4.765, 17.897], [9.266, 8.715, 19.568], [8.019, 7.259, 18.914], [6.96, 7.305, 22.586], [1.397, 3.57, 21.803], [5.257, 7.327, 23.805], [10.477, 3.495, 23.392], [6.467, 9.785, 16.324], [3.333, 9.675, 21.25], [0.815, 10.251, 17.456], [3.71, 2.329, 14.776], [4.508, 6.229, 16.73], [3.209, 2.898, 17.342], [0.104, 7.225, 20.158], [9.553, 9.085, 23.208], [2.732, 6.891, 20.336], [4.066, 5.059, 19.587], [4.985, 7.125, 18.756], [1.376, 3.79, 18.01], [8.019, 8.063, 23.979], [8.306, 6.187, 21.441], [9.169, 5.114, 22.966], [5.686, 1.961, 21.979], [9.72, 1.692, 19.456], [2.71, 2.121, 22.33], [4.889, 5.402, 21.558], [2.414, 8.955, 18.469], [2.325, 5.027, 22.809], [2.974, 0.004, 23.572], [8.478, 9.018, 21.497], [6.381, 3.883, 21.824], [2.354, 3.969, 19.943], [10.26, 3.58, 19.409], [0.401, 1.807, 21.287], [10.252, 6.774, 23.452], [4.168, 8.941, 23.042], [6.572, 8.417, 17.861], [7.778, 0.749, 16.634], [4.626, 3.662, 23.887], [5.487, 0.022, 23.532], [8.014, 3.302, 22.87], [0.203, 5.541, 18.042], [5.238, 9.748, 18.732], [9.026, 5.371, 19.458], [7.705, 3.952, 20.295], [9.38, 1.806, 22.749], [7.864, 1.586, 14.782], [0.201, 0.357, 23.359], [5.226, 4.76, 17.908], [6.684, 3.431, 18.42], [6.823, 0.122, 21.906], [1.364, 7.074, 18.598], [8.009, 9.803, 18.468], [2.872, 7.355, 23.268], [1.682, 0.225, 21.838], [6.232, 7.124, 16.272], [1.289, 6.832, 22.06], [5.794, 8.776, 21.639], [8.344, 1.237, 21.03], [0.08, 5.117, 21.457], [0.831, 8.801, 22.175], [0.811, 1.74, 18.02], [8.448, 9.662, 13.882], [2.201, 8.487, 11.82], [9.62, 5.877, 13.865], [3.223, 1.695, 12.4], [6.207, 3.386, 14.426], [4.11, 4.769, 15.4], [5.605, 7.779, 13.709], [3.62, 9.43, 13.815], [9.586, 8.098, 15.118], [10.492, 8.347, 17.734], [4.325, 0.665, 16.685], [3.935, 6.548, 12.801], [2.109, 10.006, 15.943], [6.205, 2.195, 16.831], [4.9, 5.231, 11.078], [7.021, 5.424, 13.181], [1.477, 5.444, 13.59]]}, "structure_after_r2SCAN": {"cell_angstrom": [10.5, 10.5, 29.0], "elements": "O O O Si O O Si Si O O O O O O Si O O Si Si O O O Si O O Si Si Si Si O O O Si Si O O O O O O O O O Si O Si O O O O O O Si Si Si O Si O Si O Si O O Si O Si Si O O O O O O O Hf Hf O O O Hf O O O Hf O Hf Hf O O O O Hf O Hf O O Hf O Hf O Hf O O Hf O Hf O O O O O O Hf O O O O Hf Hf Hf O O O O O Hf O Hf O O O Hf Hf Hf O O Hf O Hf O O O O O O Sr O Sr Sr O La O Sr O Sr O O O Sr O La", "tags": "01010100010011000111100111110000001010000111001100110011100000001111001121211112211112222111111121111222212212222111221122211112121121122122112111111111111111111", "positions_angstrom": [[1.491, 1.993, 8.643], [3.175, 3.387, 10.435], [9.067, 2.102, 5.138], [6.036, 9.482, 10.59], [9.126, 8.83, 7.295], [1.729, 3.877, 15.676], [10.117, 4.784, 8.019], [3.852, 3.66, 6.306], [1.049, 8.034, 7.362], [4.822, 8.6, 9.988], [8.272, 7.332, 5.295], [5.706, 0.946, 7.864], [7.132, 2.029, 9.749], [0.192, 10.176, 8.894], [5.2, 6.271, 6.921], [8.322, 10.027, 5.1], [3.523, 3.583, 7.866], [0.806, 0.895, 9.796], [3.276, 3.31, 15.657], [1.176, 3.27, 12.478], [9.794, -0.1, 16.303], [2.605, 4.09, 5.394], [10.39, 8.672, 8.298], [1.912, 0.336, 10.793], [8.717, 6.155, 11.289], [10.265, 2.6, 12.076], [8.595, 0.609, 13.405], [8.61, 5.26, 12.676], [1.323, 4.971, 5.769], [8.034, 4.657, 5.491], [4.728, 7.453, 5.915], [4.507, 6.543, 8.368], [7.152, 0.854, 8.616], [3.943, 8.838, 6.211], [2.512, 7.381, 9.783], [4.949, 4.838, 6.217], [10.247, 4.973, 9.589], [9.481, 3.463, 7.315], [6.614, 1.457, 5.419], [8.233, 0.871, 7.396], [0.058, 4.29, 5.029], [7.137, 9.932, 9.435], [7.608, 1.073, 12.176], [3.759, 7.869, 9.013], [1.112, 4.947, 7.397], [1.286, 8.006, 5.749], [10.267, 1.91, 10.551], [5.647, 2.896, 11.908], [4.82, 10.1, 5.784], [6.773, 6.34, 7.182], [9.026, 3.686, 12.255], [10.076, 7.694, 9.558], [9.26, 3.594, 5.698], [5.319, 1.043, 6.274], [2.63, 3.023, 9.039], [3.632, 7.639, 15.696], [6.472, 1.699, 11.239], [9.29, 6.03, 7.38], [9.034, 8.709, 5.67], [0.013, 8.662, 5.021], [8.076, 6.075, 6.298], [2.578, 8.879, 5.361], [1.52, 6.485, 5.272], [8.101, 0.973, 5.774], [6.531, 8.639, 11.832], [2.707, 8.673, 14.818], [10.13, 6.361, 10.507], [0.792, 6.418, 11.594], [3.565, 8.89, 7.79], [4.25, 2.17, 5.878], [5.381, 0.458, 11.028], [10.03, 1.308, 13.048], [6.993, 5.234, 23.076], [5.356, 3.326, 19.824], [4.281, 5.471, 23.176], [4.036, 8.484, 19.446], [0.268, 10.147, 19.452], [2.906, 5.562, 17.759], [8.314, 1.803, 18.1], [4.398, 1.568, 23.216], [8.305, 0.119, 23.218], [1.43, 7.858, 14.241], [8.125, 4.587, 17.68], [9.368, 8.562, 19.368], [8.132, 7.106, 18.704], [7.063, 7.161, 22.39], [1.499, 3.427, 21.607], [5.36, 7.184, 23.609], [10.579, 3.351, 23.196], [6.576, 9.627, 16.137], [3.436, 9.547, 21.054], [0.927, 10.112, 17.294], [3.816, 2.173, 14.652], [4.612, 6.082, 16.57], [3.337, 2.774, 17.205], [0.208, 7.091, 19.977], [9.656, 8.941, 23.011], [2.839, 6.742, 20.15], [4.169, 4.898, 19.407], [5.102, 7.0, 18.575], [1.477, 3.629, 17.83], [8.122, 7.919, 23.783], [8.408, 6.044, 21.245], [9.271, 4.97, 22.77], [5.788, 1.817, 21.783], [9.836, 1.547, 19.268], [2.812, 1.977, 22.134], [4.991, 5.258, 21.361], [2.516, 8.81, 18.296], [2.427, 4.883, 22.613], [3.076, -0.14, 23.375], [8.58, 8.874, 21.301], [6.483, 3.739, 21.628], [2.454, 3.824, 19.754], [10.359, 3.43, 19.225], [0.502, 1.664, 21.094], [10.354, 6.63, 23.256], [4.271, 8.797, 22.846], [6.664, 8.269, 17.678], [7.878, 0.601, 16.493], [4.728, 3.518, 23.69], [5.589, -0.122, 23.336], [8.116, 3.158, 22.674], [0.32, 5.395, 17.874], [5.328, 9.621, 18.547], [9.122, 5.221, 19.246], [7.8, 3.827, 20.098], [9.482, 1.662, 22.553], [7.978, 1.455, 14.676], [0.303, 0.213, 23.163], [5.352, 4.634, 17.745], [6.789, 3.286, 18.241], [6.925, -0.022, 21.71], [1.469, 6.929, 18.426], [8.088, 9.657, 18.302], [2.974, 7.211, 23.072], [1.785, 0.081, 21.642], [6.334, 6.97, 16.099], [1.391, 6.688, 21.864], [5.896, 8.632, 21.443], [8.443, 1.097, 20.842], [0.18, 4.971, 21.256], [0.933, 8.657, 21.979], [0.939, 1.591, 17.86], [8.653, 9.562, 13.697], [2.112, 8.503, 11.738], [9.666, 5.76, 13.805], [3.258, 1.634, 12.326], [6.342, 3.281, 14.318], [4.223, 4.622, 15.247], [5.591, 7.624, 13.597], [3.655, 9.298, 13.657], [9.582, 7.934, 15.023], [10.595, 8.198, 17.558], [4.441, 0.511, 16.497], [3.909, 6.377, 12.698], [2.236, 9.903, 15.803], [6.298, 2.043, 16.672], [4.952, 5.132, 10.975], [7.047, 5.377, 13.127], [1.598, 5.387, 13.494]]}, "run_times": ["melt and quench of 2 cells with the learned potential PET-MAD, 64 runs (161 atoms): 2,054 to 5,359 s each on 4 vCPUs (AMD EPYC, Intel Xeon).", "r²SCAN relaxation, 128 runs (161 atoms): 134 to 1,491 s each on 16 vCPUs (AMD EPYC, Intel Xeon).", "HSE06 single point, 4 runs (161 atoms): 350 to 534 s each on 16 vCPUs (AMD EPYC)."]}